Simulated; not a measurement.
{"series": "on several surfaces: first AlMe₂Cl monomer binds at X–H and loses Me as CH₄; and in this step the grafted group loses Me as CH₄ to another X–H", "what_changes": "the surface", "about": "These values are gathered from the members' own records, and the series may have further members that aren't given here. A pair of members is compared in the methods that have both. The methods disagree on it if two put it in opposite orders, each by more than any stated margin, and it's otherwise too close to tell if one is within that margin. Signs are counted likewise. A percentage is null where the mean size is within the margin. Agreement between methods doesn't show that they're right.", "quantities": [{"quantity": "the barrier from the lowest earlier minimum on the surface to the saddle, in eV", "methods_and_checks": [{"for": ["AlN(10-10), with one NH₂ on each top Al and one H on each top N", "amorphous InGaZnO₄ with 6.9 OH per nm²", "amorphous Ta₂O₅ with 4.7 OH per nm²", "hydroxylated hexagonal La₂O₃(0001), with 10.0 OH per nm²", "hydroxylated α-Al₂O₃(0001), with 15.3 bridging OH per nm²"], "about": "Plane-wave PAW DFT on slabs in the DFT code, with no zero-point terms. A learned potential proposed the structures, r²SCAN+rVV10 converged them, and any other method is a single point on those. This sort of step missed our check against measurements. Against 4 measured apparent activation energies, of silanes with silica's OH and of water with Al–CH₃, with zero-point terms added, r²SCAN+rVV10 was off by 0.27 eV on average (31% of their mean size), and too low in 2. On the same structures the error was 0.26 eV (30%) in HSE06-D3(BJ), 0.28 eV (33%) in rev-vdW-DF2, 0.48 eV (56%) in RPBE. Of 5 differences over 0.3 eV between those cases, r²SCAN+rVV10 had the right sign in 3, and was off by 0.45 eV (55%) on average. One reference was measured in supercritical CO₂, and one is our slope through two measured rates. No barrier of a metal precursor, or on a nitride, was checked. As a rough test of energies, one molecule's ligand exchanges in r²SCAN+rVV10 released this share of a whole cycle's measured heat, which includes the film's condensation: 72% for Al₂O₃. RPBE has no dispersion term, so can put a state that dispersion binds, as it does a large adsorbed molecule, far too high. The methods' agreement is therefore also counted without it."}, {"for": ["amorphous SiO₂ with 4.1 OH per nm²"], "about": "Plane-wave PAW DFT on slabs in the DFT code, with no zero-point terms. A learned potential proposed the structures, r²SCAN+rVV10 converged them, and any other method is a single point on those. This sort of step missed our check against measurements. Against 4 measured apparent activation energies, of silanes with silica's OH and of water with Al–CH₃, with zero-point terms added, r²SCAN+rVV10 was off by 0.27 eV on average (31% of their mean size), and too low in 2. On the same structures the error was 0.26 eV (30%) in HSE06-D3(BJ), 0.28 eV (33%) in rev-vdW-DF2, 0.48 eV (56%) in RPBE. Of 5 differences over 0.3 eV between those cases, r²SCAN+rVV10 had the right sign in 3, and was off by 0.45 eV (55%) on average. One reference was measured in supercritical CO₂, and one is our slope through two measured rates. No barrier of a metal precursor, or on a nitride, was checked. As a rough test of energies, one molecule's ligand exchanges in r²SCAN+rVV10 released this share of a whole cycle's measured heat, which includes the film's condensation: 72% for Al₂O₃. RPBE has no dispersion term, so can put a state that dispersion binds, as it does a large adsorbed molecule, far too high. The methods' agreement is therefore also counted without it. A value “on a cluster” is a hybrid's on the slab, corrected to the named method on a cluster that is cut from it, and so isn't independent of that hybrid's."}], "members": [{"member": "AlN(10-10), with one NH₂ on each top Al and one H on each top N", "note": "Its own record lists a doubt. Its step draws two distant sites together, and its energies may be far lower at a closer pair.", "r²SCAN+rVV10": 1.63, "HSE06-D3(BJ)": 1.71, "rev-vdW-DF2": 1.59, "RPBE": 1.5, "ωB97M-V": 1.85}, {"member": "amorphous InGaZnO₄ with 6.9 OH per nm²", "note": "It lies at whichever site of one amorphous patch its own search chose, so a difference from another member can be that of their sites.", "r²SCAN+rVV10": 1.3, "HSE06-D3(BJ)": 1.33, "rev-vdW-DF2": 1.25, "RPBE": 1.09, "ωB97M-V": 1.45}, {"member": "amorphous SiO₂ with 4.1 OH per nm²", "note": "Its first exchange was kept to paired silanols, and so may be at another site than that exchange's own record has. It lies at whichever site of one amorphous patch its own search chose, so a difference from another member can be that of their sites.", "r²SCAN+rVV10": 1.31, "CCSD(T) on a cluster": 1.46, "HSE06-D3(BJ)": 1.37, "rev-vdW-DF2": 1.29, "RPBE": 1.29, "ωB97M-V": 1.45}, {"member": "amorphous Ta₂O₅ with 4.7 OH per nm²", "note": "It lies at whichever site of one amorphous patch its own search chose, so a difference from another member can be that of their sites.", "r²SCAN+rVV10": 0.74, "HSE06-D3(BJ)": 0.8, "rev-vdW-DF2": 0.75, "RPBE": 0.96, "ωB97M-V": 0.93}, {"member": "hydroxylated hexagonal La₂O₃(0001), with 10.0 OH per nm²", "note": "Its own record lists a doubt.", "r²SCAN+rVV10": 1.86, "HSE06-D3(BJ)": 1.91, "rev-vdW-DF2": 1.76, "RPBE": 1.66, "ωB97M-V": 2.11}, {"member": "hydroxylated α-Al₂O₃(0001), with 15.3 bridging OH per nm²", "r²SCAN+rVV10": 0.55, "HSE06-D3(BJ)": 0.6, "rev-vdW-DF2": 0.55, "RPBE": 0.6, "ωB97M-V": 0.7}], "agreement": {"margin": 0.03, "all methods but RPBE and CCSD(T) on a cluster": {"on_each_member's_sign": {"agree": 6, "disagree": 0}, "on_each_pair's_order": {"agree": 14, "disagree": 0, "too_close_to_tell": 1}}, "all methods": {"on_each_member's_sign": {"agree": 6, "disagree": 0}, "on_each_pair's_order": {"agree": 14, "disagree": 0, "too_close_to_tell": 1}}, "HSE06-D3(BJ) against r²SCAN+rVV10": {"on_each_member's_sign": {"agree": 6, "disagree": 0}, "on_each_pair's_order": {"agree": 14, "disagree": 0, "too_close_to_tell": 1}, "mean_difference": 0.055, "mean_absolute_difference_as_percent_of_the_mean_size": 4.5, "mean_absolute_difference_in_changes_between_members_as_percent_of_their_mean_size": 3.1}, "rev-vdW-DF2 against r²SCAN+rVV10": {"on_each_member's_sign": {"agree": 6, "disagree": 0}, "on_each_pair's_order": {"agree": 14, "disagree": 0, "too_close_to_tell": 1}, "mean_difference": -0.0333, "mean_absolute_difference_as_percent_of_the_mean_size": 3.0, "mean_absolute_difference_in_changes_between_members_as_percent_of_their_mean_size": 7.8}, "ωB97M-V against r²SCAN+rVV10": {"on_each_member's_sign": {"agree": 6, "disagree": 0}, "on_each_pair's_order": {"agree": 14, "disagree": 0, "too_close_to_tell": 1}, "mean_difference": 0.183, "mean_absolute_difference_as_percent_of_the_mean_size": 14.9, "mean_absolute_difference_in_changes_between_members_as_percent_of_their_mean_size": 8.7}, "RPBE against r²SCAN+rVV10": {"on_each_member's_sign": {"agree": 6, "disagree": 0}, "on_each_pair's_order": {"agree": 14, "disagree": 0, "too_close_to_tell": 1}, "mean_difference": -0.0483, "mean_absolute_difference_as_percent_of_the_mean_size": 11.2, "mean_absolute_difference_in_changes_between_members_as_percent_of_their_mean_size": 32.6}}}, {"quantity": "the largest rise on the whole way from the reactants to the products, any desorption included, in eV", "methods_and_checks": [{"for": ["AlN(10-10), with one NH₂ on each top Al and one H on each top N", "amorphous InGaZnO₄ with 6.9 OH per nm²", "amorphous Ta₂O₅ with 4.7 OH per nm²", "hydroxylated hexagonal La₂O₃(0001), with 10.0 OH per nm²", "hydroxylated α-Al₂O₃(0001), with 15.3 bridging OH per nm²"], "about": "Plane-wave PAW DFT on slabs in the DFT code, with no zero-point terms. A learned potential proposed the structures, r²SCAN+rVV10 converged them, and any other method is a single point on those. This sort of step missed our check against measurements. Against 4 measured apparent activation energies, of silanes with silica's OH and of water with Al–CH₃, with zero-point terms added, r²SCAN+rVV10 was off by 0.27 eV on average (31% of their mean size), and too low in 2. On the same structures the error was 0.26 eV (30%) in HSE06-D3(BJ), 0.28 eV (33%) in rev-vdW-DF2, 0.48 eV (56%) in RPBE. Of 5 differences over 0.3 eV between those cases, r²SCAN+rVV10 had the right sign in 3, and was off by 0.45 eV (55%) on average. One reference was measured in supercritical CO₂, and one is our slope through two measured rates. No barrier of a metal precursor, or on a nitride, was checked. As a rough test of energies, one molecule's ligand exchanges in r²SCAN+rVV10 released this share of a whole cycle's measured heat, which includes the film's condensation: 72% for Al₂O₃. RPBE has no dispersion term, so can put a state that dispersion binds, as it does a large adsorbed molecule, far too high. The methods' agreement is therefore also counted without it."}, {"for": ["amorphous SiO₂ with 4.1 OH per nm²"], "about": "Plane-wave PAW DFT on slabs in the DFT code, with no zero-point terms. A learned potential proposed the structures, r²SCAN+rVV10 converged them, and any other method is a single point on those. This sort of step missed our check against measurements. Against 4 measured apparent activation energies, of silanes with silica's OH and of water with Al–CH₃, with zero-point terms added, r²SCAN+rVV10 was off by 0.27 eV on average (31% of their mean size), and too low in 2. On the same structures the error was 0.26 eV (30%) in HSE06-D3(BJ), 0.28 eV (33%) in rev-vdW-DF2, 0.48 eV (56%) in RPBE. Of 5 differences over 0.3 eV between those cases, r²SCAN+rVV10 had the right sign in 3, and was off by 0.45 eV (55%) on average. One reference was measured in supercritical CO₂, and one is our slope through two measured rates. No barrier of a metal precursor, or on a nitride, was checked. As a rough test of energies, one molecule's ligand exchanges in r²SCAN+rVV10 released this share of a whole cycle's measured heat, which includes the film's condensation: 72% for Al₂O₃. RPBE has no dispersion term, so can put a state that dispersion binds, as it does a large adsorbed molecule, far too high. The methods' agreement is therefore also counted without it. A value “on a cluster” is a hybrid's on the slab, corrected to the named method on a cluster that is cut from it, and so isn't independent of that hybrid's."}], "members": [{"member": "AlN(10-10), with one NH₂ on each top Al and one H on each top N", "note": "Its own record lists a doubt. Its step draws two distant sites together, and its energies may be far lower at a closer pair.", "r²SCAN+rVV10": 1.63, "HSE06-D3(BJ)": 1.71, "rev-vdW-DF2": 1.59, "RPBE": 1.5, "ωB97M-V": 1.85}, {"member": "amorphous InGaZnO₄ with 6.9 OH per nm²", "note": "It lies at whichever site of one amorphous patch its own search chose, so a difference from another member can be that of their sites.", "r²SCAN+rVV10": 1.3, "HSE06-D3(BJ)": 1.33, "rev-vdW-DF2": 1.25, "RPBE": 1.09, "ωB97M-V": 1.45}, {"member": "amorphous SiO₂ with 4.1 OH per nm²", "note": "Its first exchange was kept to paired silanols, and so may be at another site than that exchange's own record has. It lies at whichever site of one amorphous patch its own search chose, so a difference from another member can be that of their sites.", "r²SCAN+rVV10": 1.31, "CCSD(T) on a cluster": 1.46, "HSE06-D3(BJ)": 1.37, "rev-vdW-DF2": 1.29, "RPBE": 1.29, "ωB97M-V": 1.45}, {"member": "amorphous Ta₂O₅ with 4.7 OH per nm²", "note": "It lies at whichever site of one amorphous patch its own search chose, so a difference from another member can be that of their sites.", "r²SCAN+rVV10": 0.74, "HSE06-D3(BJ)": 0.8, "rev-vdW-DF2": 0.75, "RPBE": 0.96, "ωB97M-V": 0.93}, {"member": "hydroxylated hexagonal La₂O₃(0001), with 10.0 OH per nm²", "note": "Its own record lists a doubt.", "r²SCAN+rVV10": 1.86, "HSE06-D3(BJ)": 1.91, "rev-vdW-DF2": 1.76, "RPBE": 1.66, "ωB97M-V": 2.11}, {"member": "hydroxylated α-Al₂O₃(0001), with 15.3 bridging OH per nm²", "r²SCAN+rVV10": 0.55, "HSE06-D3(BJ)": 0.6, "rev-vdW-DF2": 0.55, "RPBE": 0.6, "ωB97M-V": 0.7}], "agreement": {"margin": 0.03, "all methods but RPBE and CCSD(T) on a cluster": {"on_each_member's_sign": {"agree": 6, "disagree": 0}, "on_each_pair's_order": {"agree": 14, "disagree": 0, "too_close_to_tell": 1}}, "all methods": {"on_each_member's_sign": {"agree": 6, "disagree": 0}, "on_each_pair's_order": {"agree": 14, "disagree": 0, "too_close_to_tell": 1}}, "HSE06-D3(BJ) against r²SCAN+rVV10": {"on_each_member's_sign": {"agree": 6, "disagree": 0}, "on_each_pair's_order": {"agree": 14, "disagree": 0, "too_close_to_tell": 1}, "mean_difference": 0.055, "mean_absolute_difference_as_percent_of_the_mean_size": 4.5, "mean_absolute_difference_in_changes_between_members_as_percent_of_their_mean_size": 3.1}, "rev-vdW-DF2 against r²SCAN+rVV10": {"on_each_member's_sign": {"agree": 6, "disagree": 0}, "on_each_pair's_order": {"agree": 14, "disagree": 0, "too_close_to_tell": 1}, "mean_difference": -0.0333, "mean_absolute_difference_as_percent_of_the_mean_size": 3.0, "mean_absolute_difference_in_changes_between_members_as_percent_of_their_mean_size": 7.8}, "ωB97M-V against r²SCAN+rVV10": {"on_each_member's_sign": {"agree": 6, "disagree": 0}, "on_each_pair's_order": {"agree": 14, "disagree": 0, "too_close_to_tell": 1}, "mean_difference": 0.183, "mean_absolute_difference_as_percent_of_the_mean_size": 14.9, "mean_absolute_difference_in_changes_between_members_as_percent_of_their_mean_size": 8.7}, "RPBE against r²SCAN+rVV10": {"on_each_member's_sign": {"agree": 6, "disagree": 0}, "on_each_pair's_order": {"agree": 14, "disagree": 0, "too_close_to_tell": 1}, "mean_difference": -0.0483, "mean_absolute_difference_as_percent_of_the_mean_size": 11.2, "mean_absolute_difference_in_changes_between_members_as_percent_of_their_mean_size": 32.6}}}, {"quantity": "the reaction energy, in eV", "methods_and_checks": [{"for": ["AlN(10-10), with one NH₂ on each top Al and one H on each top N", "amorphous InGaZnO₄ with 6.9 OH per nm²", "amorphous Ta₂O₅ with 4.7 OH per nm²", "hydroxylated hexagonal La₂O₃(0001), with 10.0 OH per nm²", "hydroxylated α-Al₂O₃(0001), with 15.3 bridging OH per nm²"], "about": "Plane-wave PAW DFT on slabs in the DFT code, with no zero-point terms. A learned potential proposed the structures, r²SCAN+rVV10 converged them, and any other method is a single point on those. This sort of step missed our check against measurements. Against 4 measured apparent activation energies, of silanes with silica's OH and of water with Al–CH₃, with zero-point terms added, r²SCAN+rVV10 was off by 0.27 eV on average (31% of their mean size), and too low in 2. On the same structures the error was 0.26 eV (30%) in HSE06-D3(BJ), 0.28 eV (33%) in rev-vdW-DF2, 0.48 eV (56%) in RPBE. Of 5 differences over 0.3 eV between those cases, r²SCAN+rVV10 had the right sign in 3, and was off by 0.45 eV (55%) on average. One reference was measured in supercritical CO₂, and one is our slope through two measured rates. No barrier of a metal precursor, or on a nitride, was checked. As a rough test of energies, one molecule's ligand exchanges in r²SCAN+rVV10 released this share of a whole cycle's measured heat, which includes the film's condensation: 72% for Al₂O₃. RPBE has no dispersion term, so can put a state that dispersion binds, as it does a large adsorbed molecule, far too high. The methods' agreement is therefore also counted without it."}, {"for": ["amorphous SiO₂ with 4.1 OH per nm²"], "about": "Plane-wave PAW DFT on slabs in the DFT code, with no zero-point terms. A learned potential proposed the structures, r²SCAN+rVV10 converged them, and any other method is a single point on those. This sort of step missed our check against measurements. Against 4 measured apparent activation energies, of silanes with silica's OH and of water with Al–CH₃, with zero-point terms added, r²SCAN+rVV10 was off by 0.27 eV on average (31% of their mean size), and too low in 2. On the same structures the error was 0.26 eV (30%) in HSE06-D3(BJ), 0.28 eV (33%) in rev-vdW-DF2, 0.48 eV (56%) in RPBE. Of 5 differences over 0.3 eV between those cases, r²SCAN+rVV10 had the right sign in 3, and was off by 0.45 eV (55%) on average. One reference was measured in supercritical CO₂, and one is our slope through two measured rates. No barrier of a metal precursor, or on a nitride, was checked. As a rough test of energies, one molecule's ligand exchanges in r²SCAN+rVV10 released this share of a whole cycle's measured heat, which includes the film's condensation: 72% for Al₂O₃. RPBE has no dispersion term, so can put a state that dispersion binds, as it does a large adsorbed molecule, far too high. The methods' agreement is therefore also counted without it. A value “on a cluster” is a hybrid's on the slab, corrected to the named method on a cluster that is cut from it, and so isn't independent of that hybrid's."}], "members": [{"member": "AlN(10-10), with one NH₂ on each top Al and one H on each top N", "note": "Its own record lists a doubt. Its step draws two distant sites together, and its energies may be far lower at a closer pair.", "r²SCAN+rVV10": 0.55, "HSE06-D3(BJ)": 0.6, "rev-vdW-DF2": 0.4, "RPBE": -0.22, "ωB97M-V": 0.6}, {"member": "amorphous InGaZnO₄ with 6.9 OH per nm²", "note": "It lies at whichever site of one amorphous patch its own search chose, so a difference from another member can be that of their sites.", "r²SCAN+rVV10": 0.06, "HSE06-D3(BJ)": 0.06, "rev-vdW-DF2": -0.03, "RPBE": -0.39, "ωB97M-V": 0.11}, {"member": "amorphous SiO₂ with 4.1 OH per nm²", "note": "Its first exchange was kept to paired silanols, and so may be at another site than that exchange's own record has. It lies at whichever site of one amorphous patch its own search chose, so a difference from another member can be that of their sites.", "r²SCAN+rVV10": -0.27, "HSE06-D3(BJ)": -0.14, "rev-vdW-DF2": -0.23, "RPBE": -0.3, "ωB97M-V": -0.31}, {"member": "amorphous Ta₂O₅ with 4.7 OH per nm²", "note": "It lies at whichever site of one amorphous patch its own search chose, so a difference from another member can be that of their sites.", "r²SCAN+rVV10": -0.49, "HSE06-D3(BJ)": -0.42, "rev-vdW-DF2": -0.55, "RPBE": -0.89, "ωB97M-V": -0.46}, {"member": "hydroxylated hexagonal La₂O₃(0001), with 10.0 OH per nm²", "note": "Its own record lists a doubt.", "r²SCAN+rVV10": -0.45, "HSE06-D3(BJ)": -0.41, "rev-vdW-DF2": -0.49, "RPBE": -0.85, "ωB97M-V": -0.36}, {"member": "hydroxylated α-Al₂O₃(0001), with 15.3 bridging OH per nm²", "r²SCAN+rVV10": -1.3, "HSE06-D3(BJ)": -1.26, "rev-vdW-DF2": -1.28, "RPBE": -1.7, "ωB97M-V": -1.28}], "agreement": {"margin": 0.03, "all methods but RPBE": {"on_each_member's_sign": {"agree": 5, "disagree": 0, "too_close_to_tell": 1}, "on_each_pair's_order": {"agree": 14, "disagree": 0, "too_close_to_tell": 1}}, "all methods": {"on_each_member's_sign": {"agree": 4, "disagree": 2}, "on_each_pair's_order": {"agree": 13, "disagree": 1, "too_close_to_tell": 1}}, "HSE06-D3(BJ) against r²SCAN+rVV10": {"on_each_member's_sign": {"agree": 6, "disagree": 0}, "on_each_pair's_order": {"agree": 14, "disagree": 0, "too_close_to_tell": 1}, "mean_difference": 0.055, "mean_absolute_difference_as_percent_of_the_mean_size": 10.6, "mean_absolute_difference_in_changes_between_members_as_percent_of_their_mean_size": 6.8}, "rev-vdW-DF2 against r²SCAN+rVV10": {"on_each_member's_sign": {"agree": 5, "disagree": 0, "too_close_to_tell": 1}, "on_each_pair's_order": {"agree": 15, "disagree": 0}, "mean_difference": -0.0467, "mean_absolute_difference_as_percent_of_the_mean_size": 12.8, "mean_absolute_difference_in_changes_between_members_as_percent_of_their_mean_size": 11.7}, "ωB97M-V against r²SCAN+rVV10": {"on_each_member's_sign": {"agree": 6, "disagree": 0}, "on_each_pair's_order": {"agree": 15, "disagree": 0}, "mean_difference": 0.0333, "mean_absolute_difference_as_percent_of_the_mean_size": 9.0, "mean_absolute_difference_in_changes_between_members_as_percent_of_their_mean_size": 6.9}, "RPBE against r²SCAN+rVV10": {"on_each_member's_sign": {"agree": 4, "disagree": 2}, "on_each_pair's_order": {"agree": 14, "disagree": 1}, "mean_difference": -0.408, "mean_absolute_difference_as_percent_of_the_mean_size": 78.5, "mean_absolute_difference_in_changes_between_members_as_percent_of_their_mean_size": 34.7}}}]}